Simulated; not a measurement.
{"formula": "AgGaS2", "space_group": "I-42d", "property": "the band gap as a Kohn–Sham gap plus an explicit derivative discontinuity", "method": {"name": "the GLLB-SC potential, starting from the crystal as relaxed in r²SCAN", "program": "GPAW 26.7.0", "run_in": "GLLB-SC", "in_general": "Kuisma and colleagues' potential (2010) models exact exchange, and jumps when an electron is added. It runs self-consistently on the ground state's structure, in any antiferromagnetic order, without spin–orbit coupling. Against measured gaps (Tran and Blaha's list, 2017), at measured cells, ours err by 0.35 eV without bias for 29 common s–p semiconductors. They average 0.8 eV too high for 19 wide-gap insulators, and 0.9 too low for four copper(I) compounds. GPAW gives the levels and the discontinuity, and our own scripts find the band edges. Any check in JDFTx uses pseudopotentials from an atomic solver of our own, since it can't read GPAW's files."}, "structure": {"cell": {"a": 5.758, "c": 10.384}, "sites": [["Ag", "4a", 0, 0, 0], ["Ga", "4b", 0, 0, 0.5], ["S", "8d", 0.2894, 0.25, 0.125]], "relaxed_in": "r²SCAN", "starting_structure": "a measured one from the Crystallography Open Database"}, "values": {"band_gap_in_GLLB-SC_in_eV": 2.31, "excess_of_the_least_direct_gap_over_the_band_gap_in_GLLB-SC_in_eV": 0}, "notes_on_the_results": {"notes": ["Band gap in GLLB-SC, by GPAW, on the structure that r²SCAN gave: 2.31 eV, direct, at Γ.", "The Kohn–Sham levels lie 1.63 eV apart, and the derivative discontinuity raises the empty ones by 0.68 eV.", "Band gap in r²SCAN itself, by our DFT code in the ground state: 1.57 eV, direct, at Γ."]}, "run_times": {"this_calculation": ["GPAW, GLLB-SC ground state and band-edge search (8 atoms, 75 k-points): 70 s on 16 vCPUs (Intel Xeon)."]}}